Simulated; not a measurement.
{"formula": "TiTaCrRh", "space_group": "F-43m", "property": "Bader charges", "method": {"name": "r²SCAN, with Bader's analysis of the density", "program": "our DFT code", "known_error": "In our tests on over 100 crystals, our DFT code's and VASP's mean charges of an element differed by 0.01 e in the median, and by about 0.3 e at most, in perchlorates, where our DFT code's match a calculation with all the electrons."}, "notes": ["A Bader charge is not an oxidation state: in a salt it's usually smaller, and in an alloy it also counts how the atoms share the space.", "Our own script averages the atoms' charges, and gives any maximum of the density on a bond between two like atoms of a non-metal or metalloid to those atoms.", "Electrons between the atoms, as in an electride, count as an atom's unless the density has a maximum there.", "The values leave out spin–orbit coupling.", "The remaining notes are on the crystal's structure and ground state.", "r²SCAN puts the magnetic metals Cr, Fe and Co too low in energy beside many of their compounds, so one that has been made can seem unstable, most of all where that element is among its competing phases."], "values": {"mean_charges_e": {"Ti": 1.35, "Ta": 0.76, "Cr": -0.31, "Rh": -1.81}, "mean_basin_volumes_Å3": {"Ti": 9.6, "Ta": 15.1, "Cr": 13.9, "Rh": 20.1}}, "structure": {"cell": {"a": 6.171}, "sites": [["Ti", "4a", 0, 0, 0], ["Ta", "4b", 0.5, 0.5, 0.5], ["Cr", "4c", 0.25, 0.25, 0.25], ["Rh", "4d", 0.75, 0.75, 0.75]], "relaxed_in": "r²SCAN", "starting_structure": "a calculated one from the Alexandria database"}, "ground_state": {"method": "r²SCAN", "program": "our DFT code", "energy_above_hull_meV_per_atom": 95, "magnetic_order": "none"}, "run_times": {"this_property": ["Our DFT code, r²SCAN single point with Bader charges (4 atoms, 15×15×15 k-mesh): 26 s on 4 vCPUs (Intel Xeon)."]}}